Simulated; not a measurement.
{"formula": "BaGa2O4", "space_group": "P6_322", "property": "Seebeck coefficient against doping and temperature", "of": {"carriers": "electrons"}, "method": {"name": "Boltzmann equation at a constant relaxation time, on HSE06's bands with spin–orbit coupling, as our own script fitted them to its levels and r²SCAN's", "program": "The DFT code and BoltzTraP2 26.3.1", "known_error": "In our only tests with gaps over 1 eV in r²SCAN, on three oxides and TiCoSb, whose gaps reach 2.2 eV, it fell short of all 14 measured coefficients, typically by a third."}, "notes": ["BoltzTraP2 interpolated the bands from 81 k-points that symmetry leaves distinct, and misses further points near the edges by about 4 meV.", "Each mass is that of one parabolic band with as many electrons and the same conductivity or Seebeck coefficient.", "The values without an axis are for grains of all orientations side by side.", "While one sign of carrier conducts, the coefficient depends on how the relaxation time changes with energy, and not on its length. The second set of values has scattering in proportion to the density of states, which in doped crystals missed measurements by more, nearly always falling short, and sometimes had the wrong sign.", "The highest power factor is sought among the dopings of 10¹⁷ to 10²¹ per cm³ that give the coefficient the carriers' own sign, and leave the Fermi level within 0.5 eV of the gap.", "Doping only moves the Fermi level in the static crystal's bands, which is crude at 10²¹ per cm³. Phonon drag and polarons are left out, and whether the crystal can be so doped or so heated isn't calculated.", "The remaining notes are on the crystal's structure and ground state.", "The gap in r²SCAN is typically 20 to 30% too narrow, by our tests."], "caution": "Some of these results are doubtful; see the notes after them.", "values": {"net_doping_per_cm3": [1e+18, 1e+19, 1e+20, 1e+21], "seebeck_coefficient_microvolt_per_K": {"300 K": [-372, -184, -53, null], "600 K": [-461, -267, -101, null], "900 K": [-515, -319, -141, null]}, "seebeck_coefficient_with_scattering_by_density_of_states_microvolt_per_K": {"300 K": [-322, -143, -31, null], "600 K": [-412, -220, -65, null], "900 K": [-464, -268, -97, null]}, "seebeck_coefficient_by_axis_microvolt_per_K": {"a": {"300 K": [-372, -184, -54, null], "600 K": [-462, -267, -102, null], "900 K": [-516, -319, -142, null]}, "c": {"300 K": [-371, -184, -51, null], "600 K": [-460, -266, -98, null], "900 K": [-514, -317, -140, null]}}, "conductivity_over_relaxation_time_1e18_per_ohm_m_s": {"300 K": [0.072, 0.71, 6.7, null], "600 K": [0.07, 0.69, 6.6, null], "900 K": [0.067, 0.67, 6.4, null]}, "conductivity_over_relaxation_time_by_axis_1e18_per_ohm_m_s": {"a": {"300 K": [0.076, 0.75, 7.1, null], "600 K": [0.074, 0.73, 7.0, null], "900 K": [0.072, 0.71, 6.8, null]}, "c": {"300 K": [0.064, 0.63, 6.0, null], "600 K": [0.062, 0.61, 5.7, null], "900 K": [0.059, 0.59, 5.6, null]}}, "fermi_level_above_the_conduction_band_bottom_eV": {"300 K": [-0.04, 0.03, 0.19, null], "600 K": [-0.15, -0.02, 0.18, null], "900 K": [-0.27, -0.08, 0.16, null]}, "conductivity_mass_in_electron_masses": {"300 K": [0.39, 0.4, 0.42, null], "600 K": [0.4, 0.41, 0.43, null], "900 K": [0.42, 0.42, 0.44, null]}, "seebeck_mass_in_electron_masses": {"300 K": [0.39, 0.39, 0.39, null], "600 K": [0.39, 0.39, 0.39, null], "900 K": [0.39, 0.39, 0.4, null]}, "highest_power_factor_over_relaxation_time_1e10_W_per_m_K2_s": {"300 K": 2.6, "600 K": 7.1, "900 K": 13}, "doping_at_that_power_factor_per_cm3": {"300 K": 2e+19, "600 K": 6e+19, "900 K": 1e+20}, "seebeck_coefficient_at_that_power_factor_microvolt_per_K": {"300 K": -128, "600 K": -136, "900 K": -132}, "gap_of_these_bands_eV": 4.79}, "structure": {"cell": {"a": 5.311, "c": 9.127}, "sites": [["Ba", "2b", 0, 0, 0.25], ["Ga", "4f", "1/3", "2/3", 0.0502], ["O", "2c", "1/3", "2/3", 0.25], ["O", "6g", 0.3314, 0, 0]], "relaxed_in": "r²SCAN", "starting_structure": "a calculated one from the Open Quantum Materials Database"}, "ground_state": {"method": "r²SCAN", "program": "dft", "energy_above_hull_meV_per_atom": 29, "magnetic_order": "none"}, "notes_on_the_results": {"notes": ["The bands are r²SCAN's, corrected by a fit to HSE06's own levels at 38 k-points. Near the edges the fit misses a point that is left out of it by about 4 meV, on average.", "The bands have a gap of 4.79 eV, against a gap of 3.71 eV in r²SCAN with spin–orbit coupling.", "Within 0.3 eV of their bottom, the conduction bands have minima at Γ (one valley).", "A null Seebeck coefficient at one doping is where the Fermi level would lie over 0.5 eV beyond the gap, which wasn't calculated.", "The remaining notes are on the crystal's structure and ground state.", "The crystal lies 29 meV per atom above another structure of this formula, one built by analogy with a form of BaFe₂O₄, in space group Cmc2_1."]}, "run_times": {"this_property": ["r²SCAN+SOC single point with band energies, 5 runs (14 atoms, 75 k-points): from 7 s (bands at 8 k-points) to 26 s (bands at 75 k-points) on 16 vCPUs (AMD EPYC), summing to 65 s.", "Gaussian-process model of a hybrid's correction to the bands, 3 runs: 1 to 2 s each on 4 vCPUs (Intel Xeon), summing to 5 s.", "HSE06+SOC single point with band energies, 3 runs (14 atoms, 32 k-points, light settings): from 3.4 min (bands at 9 k-points) to 7.4 min (bands at 12 k-points) on 16 vCPUs, summing to 16 min.", "BoltzTraP2, band interpolation and Boltzmann transport (14 atoms, 26 bands, 81 irreducible k-points): 10 s on 4 vCPUs (AMD EPYC).", "BoltzTraP2, band interpolation and search for valleys (14 atoms, 26 bands, 81 irreducible k-points): 3 s on 4 vCPUs (AMD EPYC).", "Together these used 4.5 vCPU-hours."]}}